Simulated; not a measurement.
{"material": "amorphous SiO₂/largely crystalline HfO₂ with an oxide layer of 75% Nb and 25% Ge", "family": "dipole layers between amorphous silica and largely crystalline hafnia", "design": {"dopant": "Ge", "codopant": "Nb", "share": 75}, "added_cations_1e14_per_cm2": {"Ge": 1.81, "Nb": 5.44}, "method": "Learned potentials made this structure. NEP89 quenched the two films, and PET-MAD relaxed them, and then, with every mass set to 25 u, melted the middle of the stack at 5000 K, held it at 3200 K for 4.5 ps, cooled it to 1400 K in 9 ps and then to 100 K, and relaxed it. r²SCAN at 500 eV (PAW, Γ point, dipole correction) then relaxed it for up to 12 steps, towards 0.12 eV/Å. Atoms tagged 0 stayed where the potentials put them, and those tagged 2 moved as one body. The undoped stacks' and crystalline oxides' values were calculated beforehand in the DFT code, with the same PAW files. A threshold shift is the vacuum step of a blank, which is the same stack with a layer of HfO₂, less this stack's.", "check_against_measurements": "This method missed its check: for six elements, differences between mean shifts were 0.32 V off, where 0.25 was allowed and predicting no change gives 0.44. That supports a large change's direction, and not its size. The other quantities are unchecked. No measured shift was compared for Ge. No measured shift was compared for Nb.", "limits": "There is no silicon channel, gate metal or fixed charge, and the layer was put at the interface by hand. The potentials have no explicit long-range electrostatics. PET-MAD's energies favour large dipoles more than r²SCAN's do, so it probably exaggerates differences between layers. The slab's free faces can set its gap. The melt's height is fixed by an assumed volume for each oxide, which the added thickness mostly repeats.", "note": "This is one small glass. Its step scatters from glass to glass by 0.6 to 1.2 V, depending on the layer, so only the mean of many is a prediction. A state's shares are as the DFT code divides it among the atoms, and another division would give other shares.", "zero_of_the_shifts": "The blank only adds HfO₂ to HfO₂, which should shift nothing, yet its vacuum step lies 0.26 ± 0.05 V from that of the stack with no layer, for an unknown cause. So the zero of these shifts is unsure by about that much, and those from the blank were mostly more negative than the measured ones. This layer's mean shift is negative from the blank and positive from the stack with no layer, so the calculation doesn't show which way it moves a threshold.", "threshold_shift_of_all_cells_V": {"mean": -0.16, "standard_error": 0.061, "cells": 126, "mean_from_the_stack_with_no_layer": 0.1}, "r2SCAN": {"vacuum_step_hafnia_less_silica_eV": -1.906, "slab_gap_eV": 3.217, "highest_filled_state_shares": {"O": 0.95, "Si": 0.0, "Hf": 0.03, "Ge": 0.01, "Nb": 0.0}, "lowest_empty_state_shares": {"O": 0.31, "Si": 0.0, "Hf": 0.04, "Ge": 0.01, "Nb": 0.64}, "threshold_shift_V": 0.129, "largest_force_left_eV_per_angstrom": 0.17, "dopants": {"Ge": {"effective_coordination_number": 4.7, "oxygen_bond_angstrom": 1.827, "share_of_its_oxygens_on_Si": 0.0, "share_of_its_oxygens_on_Hf": 0.9}, "Nb": {"effective_coordination_number": 4.86, "oxygen_bond_angstrom": 1.936, "share_of_its_oxygens_on_Si": 0.18, "share_of_its_oxygens_on_Hf": 0.71}}, "Si_O_Si_bridges": 43, "oxygens_on_one_Si": 10, "O_O_bonds": 0}, "structure_from_the_learned_potentials": {"cell_angstrom": [10.5, 10.5, 30.0], "elements": "O O Si O Si Si Si O O O O Si O O O O O O O Si O Si O Si O Si Si O O Si O Si O O O O O Si O O Si O Si Si O O Si O O O O Si Si O O O Si O Si O O O O O O O O Si O Si Si O O O O O Hf O O Hf Hf Hf O O Hf O O O O O Hf O O Hf Hf Hf Hf O O O O O Hf O Hf O O O Hf O O O O O O O Hf Hf Hf Hf Hf O Hf Hf O O O O O O Hf O O Hf O O O Hf O O Hf O O O O Ge O O O Nb O O Nb O Nb O O O Ge O O O O Nb Nb O O O O O Nb", "tags": "101011100100100101101010100100100100001110111010000001001110011101100010112121111111211222211212121111211221211222221111112121111111211112211111111111111111111111111111111", "positions_angstrom": [[3.526, 1.193, 9.989], [4.858, 1.587, 7.671], [4.904, 6.855, 9.616], [4.294, 5.002, 6.749], [8.99, 2.515, 13.305], [2.724, 1.013, 11.389], [3.438, 5.202, 11.985], [9.667, 4.363, 6.153], [8.791, 8.791, 8.297], [7.995, 2.251, 10.514], [9.619, 6.216, 7.817], [8.195, 3.984, 6.774], [4.045, 5.94, 10.664], [8.882, 0.385, 5.202], [7.023, 5.058, 6.418], [8.906, 0.938, 12.565], [2.601, 3.229, 5.937], [4.958, 2.387, 14.411], [10.139, 3.387, 12.587], [2.325, 1.642, 6.038], [8.823, 7.672, 14.593], [7.65, 1.052, 6.048], [1.922, 10.121, 11.622], [9.894, 7.629, 8.553], [6.956, 8.56, 12.991], [5.708, 5.776, 7.006], [1.197, 8.036, 6.277], [10.341, 3.665, 10.09], [0.794, 8.129, 7.875], [0.125, 5.529, 6.723], [5.418, 8.121, 10.557], [8.999, 10.402, 8.302], [2.305, 1.253, 7.641], [3.202, 6.104, 13.376], [0.942, 1.291, 5.296], [7.701, 0.554, 7.6], [5.988, 5.991, 8.593], [3.509, 1.893, 8.548], [7.127, 10.151, 10.96], [7.731, 7.394, 10.722], [0.778, 3.513, 11.422], [0.524, 9.231, 5.425], [6.786, 8.58, 11.34], [1.693, 9.242, 12.983], [3.799, 1.126, 12.58], [8.339, 3.732, 8.371], [10.322, 7.563, 11.632], [3.242, 3.494, 8.558], [4.696, 9.592, 7.114], [5.389, 7.23, 6.344], [7.774, 2.646, 5.995], [4.857, 0.524, 6.413], [4.173, 8.086, 7.022], [7.978, 4.78, 10.64], [3.883, 7.493, 8.515], [3.593, 0.827, 5.429], [8.715, 3.581, 9.903], [10.068, 8.415, 16.96], [8.004, 6.04, 11.59], [1.544, 5.079, 7.383], [6.196, 0.616, 5.514], [0.933, 0.738, 16.854], [4.58, 4.134, 12.459], [10.402, 7.348, 10.049], [0.556, 6.672, 5.656], [9.381, 0.315, 9.817], [1.931, 4.646, 11.631], [10.387, 0.167, 5.782], [2.803, 8.039, 6.161], [2.924, 4.26, 7.152], [8.33, 0.741, 10.967], [10.269, 0.291, 7.392], [4.963, 2.763, 21.548], [8.45, 1.104, 21.958], [6.037, 4.529, 22.974], [7.438, 2.918, 13.035], [1.762, 6.276, 23.951], [2.2, 6.463, 18.569], [7.392, 2.892, 20.353], [1.291, 6.466, 20.31], [6.845, 6.824, 14.448], [2.831, 0.952, 17.814], [1.917, 2.754, 18.391], [8.438, 8.004, 21.933], [9.447, 1.027, 23.729], [0.534, 4.601, 20.641], [6.652, 0.599, 18.414], [6.035, 1.029, 22.982], [8.233, 2.777, 24.076], [3.092, 8.027, 23.912], [6.925, 6.282, 22.356], [3.176, 0.889, 15.785], [0.548, 8.433, 20.615], [1.762, 9.773, 23.955], [4.01, 7.986, 22.08], [6.926, 2.778, 22.356], [5.845, 9.426, 19.184], [8.231, 6.271, 24.071], [4.942, 6.283, 21.544], [5.83, 0.025, 15.13], [1.852, 9.589, 18.536], [3.024, 8.238, 20.266], [9.449, 4.528, 23.716], [0.463, 9.728, 13.967], [8.641, 3.94, 16.154], [3.088, 1.025, 23.902], [0.01, 2.769, 23.013], [2.829, 7.715, 16.324], [6.925, 9.779, 22.359], [8.463, 4.559, 22.002], [2.477, 6.315, 22.051], [8.231, 9.773, 24.082], [0.01, 6.275, 23.015], [0.009, 9.773, 23.024], [6.035, 8.029, 22.983], [0.722, 4.522, 24.789], [4.019, 4.504, 22.003], [3.998, 1.065, 22.015], [8.402, 1.272, 19.708], [8.974, 4.535, 20.006], [6.988, 1.055, 16.476], [3.098, 0.856, 20.087], [9.447, 8.027, 23.725], [9.042, 8.324, 19.988], [3.09, 4.529, 23.901], [3.213, 4.99, 16.432], [6.866, 2.917, 16.099], [2.586, 9.801, 22.11], [9.331, 2.492, 14.866], [10.01, 5.506, 16.245], [6.724, 6.206, 18.389], [5.084, 9.705, 21.213], [0.722, 1.027, 24.798], [9.009, 9.513, 13.732], [7.748, 4.911, 14.73], [5.121, 7.639, 15.098], [7.508, 6.816, 16.542], [1.761, 2.774, 23.949], [0.721, 8.022, 24.796], [8.121, 4.658, 18.125], [1.321, 2.678, 20.292], [3.145, 4.322, 20.08], [9.838, 2.703, 19.661], [2.503, 2.711, 22.072], [1.248, 7.764, 12.401], [9.283, 7.053, 16.221], [5.208, 4.935, 18.344], [6.787, 5.872, 12.646], [8.798, 1.522, 17.523], [9.898, 10.389, 17.104], [9.526, 10.052, 18.957], [9.485, 8.912, 11.927], [4.172, 0.438, 14.364], [9.796, 6.493, 19.58], [3.595, 4.08, 18.13], [1.561, 2.123, 11.394], [3.097, 9.364, 13.817], [4.973, 7.575, 18.519], [1.758, 9.853, 20.4], [5.335, 5.264, 14.919], [4.266, 9.904, 17.974], [0.67, 0.752, 20.633], [7.408, 8.171, 18.726], [3.724, 6.388, 15.173], [3.143, 8.1, 18.134], [8.532, 10.352, 15.632], [4.31, 2.43, 17.741], [7.307, 6.023, 20.322], [7.509, 9.904, 20.462], [9.502, 6.265, 12.215], [5.919, 3.772, 13.82]]}, "structure_after_r2SCAN": {"cell_angstrom": [10.5, 10.5, 30.0], "elements": "O O Si O Si Si Si O O O O Si O O O O O O O Si O Si O Si O Si Si O O Si O Si O O O O O Si O O Si O Si Si O O Si O O O O Si Si O O O Si O Si O O O O O O O O Si O Si Si O O O O O Hf O O Hf Hf Hf O O Hf O O O O O Hf O O Hf Hf Hf Hf O O O O O Hf O Hf O O O Hf O O O O O O O Hf Hf Hf Hf Hf O Hf Hf O O O O O O Hf O O Hf O O O Hf O O Hf O O O O Ge O O O Nb O O Nb O Nb O O O Ge O O O O Nb Nb O O O O O Nb", "tags": "101011100100100101101010100100100100001110111010000001001110011101100010112121111111211222211212121111211221211222221111112121111111211112211111111111111111111111111111111", "positions_angstrom": [[3.544, 1.168, 9.98], [4.858, 1.587, 7.671], [4.905, 6.845, 9.6], [4.294, 5.002, 6.749], [8.936, 2.68, 13.255], [2.641, 1.039, 11.323], [3.463, 5.185, 11.964], [9.667, 4.363, 6.153], [8.791, 8.791, 8.297], [7.947, 2.347, 10.498], [9.619, 6.216, 7.817], [8.195, 3.984, 6.774], [4.125, 5.858, 10.639], [8.882, 0.385, 5.202], [7.023, 5.058, 6.418], [8.76, 1.083, 12.548], [2.601, 3.229, 5.937], [5.35, 2.12, 14.364], [10.211, 3.399, 12.593], [2.325, 1.642, 6.038], [8.693, 7.836, 14.52], [7.65, 1.052, 6.048], [1.834, 10.15, 11.56], [9.894, 7.629, 8.553], [6.822, 8.703, 12.934], [5.708, 5.776, 7.006], [1.197, 8.036, 6.277], [10.281, 3.807, 10.1], [0.794, 8.129, 7.875], [0.125, 5.529, 6.723], [5.354, 8.152, 10.525], [8.999, 10.402, 8.302], [2.305, 1.253, 7.641], [3.16, 6.264, 13.184], [0.942, 1.291, 5.296], [7.701, 0.554, 7.6], [5.988, 5.991, 8.593], [3.509, 1.893, 8.548], [7.044, 10.247, 10.902], [7.675, 7.488, 10.711], [0.773, 3.547, 11.362], [0.524, 9.231, 5.425], [6.704, 8.674, 11.282], [1.548, 9.337, 12.944], [3.606, 1.252, 12.596], [8.339, 3.732, 8.371], [10.196, 7.628, 11.637], [3.242, 3.494, 8.558], [4.696, 9.592, 7.114], [5.389, 7.23, 6.344], [7.774, 2.646, 5.995], [4.857, 0.524, 6.413], [4.173, 8.086, 7.022], [7.9, 4.885, 10.599], [3.883, 7.493, 8.515], [3.593, 0.827, 5.429], [8.666, 3.681, 9.906], [9.696, 8.794, 16.861], [7.895, 6.122, 11.577], [1.544, 5.079, 7.383], [6.196, 0.616, 5.514], [0.496, 1.184, 16.59], [4.518, 4.132, 12.635], [10.36, 7.369, 10.068], [0.556, 6.672, 5.656], [9.328, 0.371, 9.816], [1.968, 4.62, 11.592], [10.387, 0.167, 5.782], [2.803, 8.039, 6.161], [2.924, 4.26, 7.152], [8.253, 0.836, 10.927], [10.269, 0.291, 7.392], [4.418, 3.203, 21.317], [7.903, 1.544, 21.726], [5.484, 4.969, 22.738], [7.46, 3.276, 12.926], [1.209, 6.716, 23.714], [1.684, 6.887, 18.344], [6.838, 3.307, 20.117], [0.771, 6.908, 20.078], [6.662, 7.03, 14.364], [2.363, 1.38, 17.586], [1.415, 3.186, 18.148], [7.878, 8.451, 21.694], [8.894, 1.467, 23.492], [0.022, 5.034, 20.425], [6.203, 0.984, 18.066], [5.482, 1.469, 22.745], [7.68, 3.217, 23.839], [2.539, 8.467, 23.676], [6.372, 6.722, 22.119], [2.861, 1.216, 15.582], [0.025, 8.874, 20.412], [1.209, 10.213, 23.718], [3.467, 8.425, 21.845], [6.372, 3.218, 22.12], [5.367, 9.856, 18.911], [7.678, 6.711, 23.835], [4.397, 6.722, 21.308], [5.388, -0.112, 15.391], [1.308, 10.009, 18.292], [2.482, 8.656, 20.036], [8.896, 4.968, 23.479], [0.336, 9.901, 13.91], [8.454, 4.136, 16.201], [2.535, 1.465, 23.665], [-0.542, 3.209, 22.776], [2.565, 8.009, 16.11], [6.372, 10.219, 22.123], [7.901, 4.975, 21.783], [1.935, 6.75, 21.823], [7.678, 10.213, 23.845], [-0.543, 6.715, 22.779], [-0.544, 10.213, 22.788], [5.482, 8.469, 22.746], [0.169, 4.962, 24.552], [3.476, 4.945, 21.781], [3.452, 1.505, 21.782], [7.842, 1.728, 19.43], [8.483, 4.969, 19.826], [6.569, 1.38, 16.096], [2.583, 1.33, 19.847], [8.894, 8.467, 23.488], [8.536, 8.792, 19.773], [2.537, 4.969, 23.664], [2.818, 5.314, 16.208], [6.57, 3.375, 15.937], [2.05, 10.239, 21.875], [9.132, 2.72, 14.835], [9.742, 5.77, 16.359], [6.259, 6.6, 18.186], [4.553, 10.138, 20.959], [0.169, 1.467, 24.561], [8.898, 9.66, 13.666], [7.618, 5.15, 14.72], [4.929, 7.835, 14.99], [7.241, 7.174, 16.43], [1.208, 3.214, 23.712], [0.168, 8.462, 24.56], [7.646, 5.024, 17.97], [0.812, 3.104, 20.057], [2.615, 4.754, 19.862], [9.321, 3.131, 19.434], [1.965, 3.156, 21.846], [1.091, 7.842, 12.452], [9.028, 7.321, 16.201], [4.72, 5.357, 18.164], [6.647, 5.988, 12.601], [8.371, 1.973, 17.274], [9.511, 10.777, 16.932], [9.019, 10.52, 18.761], [9.378, 9.005, 11.887], [3.954, 0.5, 14.355], [9.268, 6.939, 19.378], [3.12, 4.478, 17.937], [1.473, 2.129, 11.175], [2.936, 9.414, 13.797], [4.496, 7.992, 18.31], [1.241, 10.277, 20.15], [5.14, 5.459, 14.856], [3.719, 10.31, 17.836], [0.177, 1.187, 20.415], [6.921, 8.571, 18.532], [3.528, 6.631, 14.984], [2.671, 8.494, 17.89], [8.198, 10.669, 15.418], [3.841, 2.835, 17.549], [6.778, 6.422, 20.108], [6.974, 10.37, 20.218], [9.376, 6.342, 12.238], [5.974, 3.916, 13.95]]}, "run_times": ["melt and quench of 2 cells with the learned potential PET-MAD, 64 runs (171 atoms): 3,231 to 6,951 s each on 4 vCPUs (AMD EPYC).", "r²SCAN relaxation, 127 runs (171 atoms): 97 to 907 s each on 16 vCPUs (AMD EPYC, Intel Xeon).", "HSE06 single point, 4 runs (171 atoms): 388 to 1,281 s each on 16 vCPUs (AMD EPYC, Intel Xeon)."]}